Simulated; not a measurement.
{"formula": "Sc2Al3", "space_group": "Fdd2", "property": "relaxed structure and formation energy", "method": {"name": "r²SCAN", "program": "dft", "known_error": "On alloys and other crystals with few anions or none in our tests, it missed measured formation enthalpies by 0.05 eV per atom and volumes by 1.5% on average. Its competing phases and elements may have used any of our builds. Put on one zero, their energies agreed within 0.13 meV per atom in nine of ten, but about one magnetic run in fifty ended in another state."}, "notes": ["A learned potential took the relaxation's first steps, and DFT finished it. No distortion of lower symmetry was looked for, except any that an order of spins or orbitals brings, so the crystal may be unstable against one.", "The hull is built from a list of measured and predicted phases of these elements, in the same method. Most of those were relaxed by a learned potential and then loosely by DFT, which in a few left the potential's cell as it was.", "In our tests the cohesive energies of 22 transition metals missed by 0.4 eV per atom on average, and a compound carries its elements' errors in proportion.", "The states at the Fermi level are averaged over about 0.1 eV.", "A label such as Al1 counts that element's sites, in the structure's order.", "The formation energy is relative to hcp Sc (ferromagnetic in r²SCAN, unlike the real metal; the moments lower that metal by about 40 meV per Sc atom) and fcc Al.", "Our list of phases has no other structure of this formula, so none was compared."], "structure": {"cell": {"a": 9.69, "b": 14.088, "c": 5.626}, "sites": [["Sc", "16b", 0.0688, 0.1968, 0], ["Al", "8a", 0, 0, 0.1468], ["Al", "16b", 0.0678, 0.1159, 0.5071]], "relaxed_in": "r²SCAN", "before_relaxation": {"source": "a calculated one, made by putting other elements into a structure from the Materials Project or the Crystallography Open Database and relaxing it with the learned potential PET-OMat", "space_group": "Fdd2", "cell": {"a": 9.711, "b": 14.109, "c": 5.647}, "sites": [["Sc", "16b", 0.0682, 0.1962, 0], ["Al", "8a", 0, 0, 0.1457], ["Al", "16b", 0.068, 0.1154, 0.5085]]}}, "values": {"formation_energy_eV_per_atom": -0.452, "energy_above_hull_meV_per_atom": 58, "cohesive_energy_eV_per_atom": 4.22, "band_gap_eV": 0.0, "states_at_fermi_level_per_eV_per_atom": 0.72, "unenhanced_sommerfeld_coefficient_mJ_per_K2_per_mol_of_atoms": 1.7, "density_g_per_cm3": 2.95, "volume_Å3_per_atom": 19.2, "magnetic_order": "none", "dimensions_of_bonding": 3, "is_polar": true, "nearest_neighbours_Å": {"Al–Al": 2.66, "Sc–Al": 2.91}, "neighbours": {"Sc": "9 Al at 2.91 to 3.23 Å and 4 Sc at 3.46 Å", "Al1": "4 Al (2 at 2.66 and 2 at 2.68 Å) and 6 Sc (2 at 2.94, 2 at 2.97 and 2 at 3.23 Å)", "Al2": "4 Al (1 at 2.66, 1 at 2.68 and 2 at 2.81 Å) and 6 Sc at 2.91 to 3.07 Å"}, "lowest_mixture_of_other_formulas": [{"formula": "ScAl2", "space_group": "Fd-3m", "share_of_atoms": 0.6, "formation_energy_eV_per_atom": -0.53, "structure_is_from": "the Materials Project"}, {"formula": "ScAl", "space_group": "Pbam", "share_of_atoms": 0.4, "formation_energy_eV_per_atom": -0.479, "structure_is_from": "OQMD"}], "energy_above_that_mixture_meV_per_atom": 58}, "notes_on_the_results": {"notes": ["The relaxed crystal is itself among the listed phases, one from OQMD.", "No lower state came from starting with parallel or opposed spins."]}, "run_times": {"relaxation_and_ground_state": ["The learned potential PET-MAD, first guess at the structure, which DFT may not use (10 atoms): 16 s on 4 vCPUs (Intel Xeon).", "r²SCAN single point, 6 runs (10 atoms): from 11 s (48 k-points, spin-polarised) to 34 s (192 k-points, spin-polarised, light settings) on 4 vCPUs (AMD EPYC), summing to 2.1 min.", "r²SCAN single point, 5 runs (spin-polarised, light settings): from 10 s (10 atoms, 192 k-points) to 17 s (20 atoms, 96 k-points) on 16 vCPUs (AMD EPYC), summing to 67 s.", "r²SCAN relaxation (10 atoms, 192 k-points, 5 steps): 13 s on 16 vCPUs (AMD EPYC).", "r²SCAN single point with band energies (10 atoms, 245 k-points, bands at 188 k-points): 7 s on 16 vCPUs (AMD EPYC).", "Together these used 33 vCPU-minutes."]}}